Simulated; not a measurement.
{"formula": "CoTcO4Br", "space_group": "P-1", "property": "refractive index and optical absorption", "method": {"name": "r²SCAN+U+rVV10 by independent particles, moved to HSE06's gap, without excitons, local fields, phonons or spin–orbit coupling", "program": "dft", "known_error": "We have no test on magnets, and in our tests on 54 other crystals with direct gaps over 1.2 eV, it missed the refractive index measured below the gap by 3% on average."}, "notes": ["In a magnet one shift for all transitions is crude, and those within an ion's own shell, which colour many such crystals, are missing.", "The onsets share the error of HSE06's gap. In our tests on 44 magnetic insulators of 3d metals, HSE06 missed the measured gap, mostly an edge of absorption, by 0.7 eV on average, and was usually too wide.", "The remaining notes are on the crystal's structure and ground state.", "In our tests on oxides, the gap in r²SCAN with a U missed measured ones by 0.5 eV on average, and was about as often too wide as too narrow.", "r²SCAN+U+rVV10 can choose the wrong magnetic order, or give one to a crystal that really has none.", "With a U, an order of the d orbitals can distort a crystal far more than it really does."], "caution": "The crystal's structure or ground state is in some doubt; see the notes after the results.", "structure": {"cell": {"a": 6.015, "b": 6.23, "c": 6.847, "alpha": 103.81, "beta": 109.15, "gamma": 98.05}, "sites": [["Co", "2i", 0.1766, 0.3883, 0.3859], ["Tc", "2i", 0.1783, 0.2369, 0.8405], ["O", "2i", 0.0296, 0.9566, 0.7116], ["O", "2i", 0.0984, 0.4048, 0.6646], ["O", "2i", 0.1048, 0.3329, 0.063], ["O", "2i", 0.4774, 0.2551, 0.9212], ["Br", "2i", 0.4586, 0.7697, 0.5733]], "relaxed_in": "r²SCAN+U+rVV10 (U = 2.3 eV on Co)", "starting_structure": "a calculated one from the Alexandria database"}, "values": {"refractive_index_at_long_wavelengths": 2.26, "electronic_permittivity": 5.12, "refractive_index_at_589_nm": 2.56, "refractive_index_at_589_nm_by_polarisation": {"at 18° from a": 2.43, "at 37° from c": 2.61, "nearly perpendicular to the ac plane": 2.65}, "birefringence_at_long_wavelengths": 0.071, "birefringence_at_589_nm": 0.215, "abbe_number": null, "onset_of_direct_absorption_at_1_per_μm_eV": 2.19, "onset_above_band_gap_eV": 0.03, "onset_of_direct_absorption_at_10_per_μm_eV": 2.39, "direct_absorption_at_589_nm_per_μm": 0, "efficiency_of_an_ideal_solar_cell_0.5_μm_thick_by_direct_absorption_percent": 18.2}, "ground_state": {"method": "r²SCAN+U+rVV10", "program": "dft", "energy_above_hull_meV_per_atom": 30, "magnetic_order": "antiferromagnetic", "kind_of_order_is_decided_in_this_method": false}, "notes_on_the_results": {"notes": ["Every transition is moved up by 0.63 eV, which makes the least direct gap 2.19 eV, as in HSE06. The band gap in HSE06 is 2.17 eV, and without phonons nothing is absorbed between the two.", "The transition across r²SCAN+U+rVV10's least direct gap is weak: its Kane energy 2|p|²/m is 0.06 eV, as a mean over polarisations. The first transition at that point whose mean Kane energy is 1 eV or more lies 2.60 eV higher.", "Some polarisation reaches 1 per μm at 2.19 eV, and at 2.29 eV all of them do, a spread of 0.10 eV. The first polarisation lies at 50° from c and the last at 24° from a, 83° apart.", "Up to 9 eV, the mean ε₂, smoothed by 0.1 eV, has peaks of 1.8 at 2.5 eV, 3.5 at 3.8 eV, 5.7 at 4.9 eV and 3.8 at 7.9 eV.", "The mean index rises by 0.0034 from 656 to 486 nm, for an Abbe number of 464.0, which doesn't count, since the crystal absorbs at or near those wavelengths.", "Sunlight (AM1.5G) offers 11.2 mA/cm² above the band gap of 2.17 eV, of which a film 500 nm thick on a mirror, with no reflection at its front, absorbs 10.6. With only the radiative loss of a perfect absorber with that gap, a film's efficiency would be 18.2%.", "The remaining notes are on the crystal's structure and ground state.", "The crystal's relaxation began in space group C2/m with 14 atoms in the primitive cell, and didn't keep that symmetry.", "The magnetic order is undecided, since the lowest states are too close to rank with confidence.", "The gap depends on the order: in r²SCAN+U+rVV10 and on the same k-points, another state, with a net moment of 3.0 μB per formula unit, has a gap that is 0.22 eV narrower."]}, "run_times": {"this_property": ["HSE06 single point with band energies (28 atoms, 18 k-points, bands at 8 k-points, spin-polarised): 3.4 min on 16 vCPUs (Intel Xeon).", "r²SCAN+U+rVV10 single point with independent-particle optics (28 atoms, 90 k-points, 259 bands, k·p interpolation between the k-points, spin-polarised): 2.1 min on 16 vCPUs (AMD EPYC).", "r²SCAN+U+rVV10 single point with independent-particle optics (28 atoms, 90 k-points, 1 k-point for the optics, 82 empty bands, spin-polarised): 2.5 min on 16 vCPUs (AMD EPYC).", "Together these used 2.1 vCPU-hours."]}}